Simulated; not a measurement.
{"formula": "NbVW", "space_group": "Imma", "property": "optical response and colour of a metal", "method": {"name": "r²SCAN", "program": "dft", "known_error": "In our tests on 21 metals, its reflectance near 633 nm missed the measured one by 4 percentage points in the median, but by 19 to 28 in copper, TiN and AuAl₂, and in an earlier test by 38 in VN."}, "notes": ["The spectrum is that of independent particles, without local fields or spin–orbit coupling. The free electrons' damping isn't calculated, but taken as 0.1 eV. The transitions between bands are smeared by 0.1 eV, and their lifetimes, which would smooth peaks and dips, are left out.", "A reflectance is a flat surface's at normal incidence, and the colour is that of its mirror reflection in daylight. They and ε are means over polarisations. The film is free-standing and has that mean ε, and the sunlight is AM1.5G. The sphere is far smaller than the wavelength, and a value for a range is a mean over photon energy.", "The lowest plasmon is taken as the first energy at which ε₁ rises through zero with an ε₂ under 2, or under 5 if that zero is sharp. The strongest peak of energy loss can lie far higher. Over 8 eV ε₁ often grazes zero, so the plasmon can be many eV wide, and another zero could have counted. Its energy hasn't been tested against measurement."], "values": {"unscreened_plasma_energy_of_free_electrons_eV": 4.31, "least_unscreened_plasma_energy_over_polarisations_eV": 4.04, "polarisation_of_plasmon_and_onset": "along b", "lowest_plasmon_eV": 10.21, "interband_onset_eV": null, "reflectance_percent": {"450 nm": 62, "550 nm": 61, "633 nm": 61, "650 nm": 61}, "permittivity_at_633_nm": {"ε1": 9.4, "ε2": 39}, "interband_ε2": {"0.5 eV": 22, "0.75 eV": 25, "1 eV": 36, "1.25 eV": 39, "1.5 eV": 38, "2 eV": 38, "3 eV": 20, "5 eV": 19}, "colour_CIELAB": {"L*": 83, "a*": 0, "b*": 0, "C*": 0}, "sunlight_absorbed_by_an_opaque_piece_percent": 40, "daylight_through_a_10_nm_film_percent": 11, "width_of_hyperbolic_range_eV": 0.0, "absorption_of_a_small_sphere_in_water_um2_per_um3": {"400 to 700 nm": 8.9, "700 to 1350 nm": 2.8}, "mean_interband_ε2_from_800_to_2500_nm": 33}, "structure": {"cell": {"a": 5.127, "b": 5.215, "c": 7.292}, "sites": [["Nb", "4e", 0, 0.25, 0.625], ["V", "4c", 0.25, 0.25, 0.25], ["W", "4a", 0, 0, 0]], "relaxed_in": "r²SCAN", "starting_structure": "a guess, made by putting other elements into another crystal's structure, and relaxing or resizing it with learned potentials"}, "ground_state": {"method": "r²SCAN", "program": "dft", "energy_above_hull_meV_per_atom": 13, "magnetic_order": "none"}, "notes_on_the_results": {"notes": ["The free electrons' plasma energy is 4.31 eV (4.0 along a, 4.6 along b and 4.3 along c). The plasmon is given for light polarised along b, where the crystal conducts best. That polarisation's ε₁ first rises through zero at 0.65 eV, but with an ε₂ of 30 that is too damped to count as a plasmon. The lowest zero that is sharp, or has little loss, is the plasmon at 10.21 eV.", "Up to 8 eV, the mean ε₂ of the transitions between bands has a local peak of 40 at 1.4 eV. For light polarised along b, the ε₂ of the transitions between bands is already over 1 at 0.3 eV, the lowest energy that is looked at, so no onset is given. A clear window, in which it stays under 1 just above the plasmon, is looked for only where the plasmon lies under 5 eV.", "At 633 nm, depending on the polarisation, it reflects 62% along a, 61% along b and 60% along c, a contrast of 2 points.", "The absorption of a small sphere of it in water has no strong, clear peak between 0.5 and 5 eV, but rises to 27 μm² per μm³ by 5 eV. The sphere's plasmon needs ε₁ near −3.5 and a small ε₂.", "From 3.39 eV to 3.90 eV, ε₁ is negative for one polarisation and positive for another, and that is the widest of several such stretches. But to count as hyperbolic it has to be larger in size than ε₂ in both, and no such range is 0.05 eV wide. Within that stretch it comes nearest at 3.72 eV, where ε is 0.15 + 16i along a, 2.3 + 18i along b and −1.1 + 18i along c."]}, "run_times": {"this_property": ["r²SCAN single point with independent-particle optics (6 atoms, 576 k-points, 288-point k-mesh for the optics, 102 bands, k·p interpolation between the k-points): 74 s on 4 vCPUs (Intel Xeon)."]}}